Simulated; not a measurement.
{"formula": "Ta5Ru4Rh", "space_group": "P4/mmm", "property": "Bader charges", "method": {"name": "r²SCAN, with Bader's analysis of the density", "program": "our DFT code", "known_error": "In our tests on over 100 crystals, our DFT code's and VASP's mean charges of an element differed by 0.01 e in the median, and by about 0.3 e at most, in perchlorates, where our DFT code's match a calculation with all the electrons."}, "notes": ["Sites are numbered by element in the order of the structure's list, and are given only where an element's atoms differ by 0.05 e or more.", "A Bader charge is not an oxidation state: in a salt it's usually smaller, and in an alloy it also counts how the atoms share the space.", "Our own script averages the atoms' charges, and gives any maximum of the density on a bond between two like atoms of a non-metal or metalloid to those atoms.", "Electrons between the atoms, as in an electride, count as an atom's unless the density has a maximum there.", "The values leave out spin–orbit coupling."], "structure": {"cell": {"a": 3.014, "c": 17.386}, "sites": [["Ta", "1a", 0, 0, 0], ["Ta", "2g", 0, 0, 0.198], ["Ta", "2g", 0, 0, 0.3949], ["Ru", "2h", 0.5, 0.5, 0.1064], ["Ru", "2h", 0.5, 0.5, 0.2911], ["Rh", "1d", 0.5, 0.5, 0.5]], "relaxed_in": "r²SCAN", "starting_structure": "a calculated one from the Alexandria database"}, "values": {"mean_charges_e": {"Ta": 1.18, "Ru": -1.19, "Rh": -1.14}, "charges_of_unlike_sites_e": {"Ta1": 1.07, "Ta2": 1.29, "Ta3": 1.13}, "mean_basin_volumes_Å3": {"Ta": 13.6, "Ru": 17.8, "Rh": 18.6}}, "ground_state": {"method": "r²SCAN", "program": "our DFT code", "energy_above_hull_meV_per_atom": 75, "magnetic_order": "none"}, "run_times": {"this_property": ["Our DFT code, r²SCAN single point with Bader charges (10 atoms, 512 k-points): 32 s on 4 vCPUs (AMD EPYC)."]}}